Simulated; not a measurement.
{"step": "MoF6* → MoF5* + F*", "covered_by": "CH3*, 8 in the cell, or 6.5 a nm²", "face": "tetragonal MoSi₂(112)", "about": "Part of a network of reactions for the thermal atomic layer deposition of MoSi2 on itself. The slab was cut from the crystal at rev-vdW-DF2's lattice (a = 3.215, c = 7.867 Å), and is 8.3 Å thick, with its lowest 57% of atoms held and Si outermost. In rev-vdW-DF2 it had the lowest surface energy of 19 endings of 9 low-index faces that aren't polar, each in its smallest cell, at chemical potentials midway between those of the film's equilibria with its two neighbouring solids. In rev-vdW-DF2's tests of this slab with Cl, CO and an adatom, a finer k-mesh than the energies' moved an energy of adsorption by up to 0.02 eV (1.8%), a wider cell (where the site was the same) by 0.03 eV (2.3%), and more held layers by 0.09 eV (7.4%), where the percentages are of those energies' mean size. Its outer atoms shift off their symmetric places, in patterns that lie within 0.02 eV a cell of one another. The film is taken to be this form of the crystal, though it may grow in another, or be amorphous.", "method": "Plane-wave PAW DFT in our DFT code. rev-vdW-DF2 made the structures and vibrations, from starts that learned potentials proposed, and r²SCAN+rVV10, optB88-vdW and RPBE are single points on those structures. optB88-vdW is close kin to rev-vdW-DF2, so their agreement shows little. RPBE has no dispersion, so it binds large fragments too weakly, to the slab and to each other. A star marks what is adsorbed. Energies are electronic, with no zero-point energy unless they say so. PET-MAD ran with D3 dispersion. The slab is Mo24Si60, with its lowest 48 atoms held, in a cell of 1.24 nm² by 27.5 Å, with a dipole correction. Its k-mesh is 2×2 shifted for structures and 3×3 for energies, which are extrapolated from a Gaussian smearing of 0.2 eV. Each energy had a search for lower electronic states. rev-vdW-DF2's also tested for a magnet, and the other methods have spin only where it found one. In a bond or a structure the slab's atoms are marked (s) and the layer's (l), and z is from the slab's highest atom under the layer alone. Atoms count as bonded within 1.22 times the sum of their covalent radii plus 0.1 Å, and hollows of different stacking aren't told apart. Wavenumbers are with the slab held still, so by the reduced mass the stretch of a bond to one of its atoms is too low, by up to about half where that atom is much the lighter. The layer is held still too, so the stretch of a heavy atom's bond to one of its light atoms can be several times too low. The layer's copies are spectators, and whatever the equation names is added to them. Every structure has that same count, which stay whole on the slab but are arranged anew, and its energy is taken against the layer alone, as its own search arranged it, which needn't be the lowest way. What is added can squeeze the spectators into the rest of a small cell, which can cost more than on a wide face at this coverage. Only a metal atom that is added, bare or in a complex, may bond to spectators, and not if one of its ligands is their like. Any other bond to one counts as another species, and so as another step. Whether such a layer would form, or last at a process's temperature, isn't tested here. Each reactant and product is at its lowest found, in a cell of its own with the whole layer. But MoF6* was sought by landing the free molecule, so a lower form may lie behind a barrier. A path may pass through such a form, and the values still count from the given one.", "the_layer_alone_in_rev-vdW-DF2": {"copies_by_their_bonds": {"C to 1 Si": 7, "C to 1 Mo and 1 Si; H to 1 Mo": 1}, "it_rebuilds_the_face": "It moves atoms of the slab by up to about 1.2 Å."}, "search": "The learned potential PET-MAD began 18 scans and 40 guesses with the bonds half made, tried tops in 112 further arrangements of the spectators, and refined the lowest. DFT tried 4 of its lowest paths, and a lower one may exist. Moves between sites, of the spectators too, are taken to be faster than the step.", "known_errors": ["Against 15 barriers of small molecules on Ru, Rh, Ir and NiAl, derived from measurements (three are those of functionals that match molecular beams, one of them RPBE), the mean absolute error was 0.41 eV (46% of the mean size) in rev-vdW-DF2, 0.50 (55%) in r²SCAN+rVV10, 0.35 (39%) in optB88-vdW and 0.16 (18%) in RPBE. On average rev-vdW-DF2 put the 7 from the gas 0.56 eV (77%) too low, the 5 splittings on the surface 0.29 eV (31%) too low and the 3 recombinations 0.28 eV (22%) too high. In rev-vdW-DF2, 29 differences between them of over 0.2 eV (0.87 on average) were 58% off, and 86% had the right sign. So rev-vdW-DF2 missed our pass mark (0.2 eV and 25%, with differences under 50% off and 85% right in sign). RPBE met it. Trends between faces are barely tested. No measured case had a halogen, a precursor or a large ligand, or was on Mo or a silicide.", "In all 26 whole reactions that were checked against tabulated enthalpies (of metal halides, carbonyls and RuO₄), all four methods put the way from the gaseous precursor to the film too far uphill, by a mean 1.6 to 1.9 eV a molecule (47% to 57% of the mean size). Their spread doesn't show this error, and how it's shared among the steps is unknown.", "That check is of clean faces. Among spectators only two values were checked, water's binding among O on Ru and CO's barrier to burning among O on Rh (with 0.44 of a layer, against the measured 0.5), and the mean absolute error was 0.18 eV (20% of the mean size) in rev-vdW-DF2, 0.33 (37%) in r²SCAN+rVV10, 0.18 (21%) in optB88-vdW and 0.27 (30%) in RPBE. These are too few for a pass.", "A lower arrangement may exist. A fragment that is no step's reactant has seldom had such a start.", "Of 161 random states and tops on covered faces, a search twice as long from another seed found one lower by over 0.1 eV for 29 (18%), by 1.12 eV at most, and only a higher one for 25. It found one for 1 of the 2 that had none.", "In 14 random cases with no spin in the narrower cells, VASP's r²SCAN+rVV10 gave the saddles' heights over their two ends within 0.008 eV of this program's on average (1.0% of their mean size), and 0.04 eV at worst."], "outcome": "The top is a saddle that was converged on DFT's forces, with a negative curvature along its mode. DFT relaxations from its two sides gave the structures before and after it. Those could stop at 0.05 eV/Å, so either may be a shelf and no true minimum. The saddle's mode hardly changes the reacting Mo–F distance, so it's mainly another motion, such as a turn, a slide or an approach to the slab.", "top_above_the_reactants_eV": {"covered": {"rev-vdW-DF2": 0.61, "r²SCAN+rVV10": 0.52, "optB88-vdW": 0.49, "RPBE": 0.53, "range": "0.12 eV, 22% of their mean size (0.12 eV without RPBE)"}, "clean": {"r²SCAN+rVV10": 0.43, "optB88-vdW": 0.35, "RPBE": 0.4}}, "top_above_the_free_molecule_eV": {"covered": {"rev-vdW-DF2": -0.34, "r²SCAN+rVV10": -0.92, "optB88-vdW": -0.69, "RPBE": 0.71, "range": "1.63 eV, 245% of their mean size (0.58 eV without RPBE)", "signs": "differ, but only by RPBE's"}, "clean": {"r²SCAN+rVV10": -2.73, "optB88-vdW": -2.34, "RPBE": -1.52}}, "rise_of_the_top_from_the_clean_face_eV": {"r²SCAN+rVV10": 1.81, "optB88-vdW": 1.65, "RPBE": 2.24, "signs": "agree"}, "rates": {"about": "By transition-state theory, at kT/h over the highest in free energy of the top and the two sides, with no tunnelling, diffusion or count of equivalent paths. Where two fragments meet, a constant is per site, and is to be multiplied by both coverages. The adsorbate's atoms vibrate harmonically on a rigid slab, with imaginary modes and those under 50 cm⁻¹ raised to that, which understates the entropy of what is loosely bound. They leave out the layer's own vibrations and the entropy of its arrangements. The products apart have no energy here, so no rise to them is counted.", "°C": [200, 300, 400], "forward": {"rev-vdW-DF2_zero_point_change_to_the_top_eV": 0.0, "rev-vdW-DF2_prefactor_over_the_top_at_300_°C_per_s": "1.4e+12", "log10_rate_constant_per_s": {"rev-vdW-DF2": [5.6, 6.8, 7.6], "r²SCAN+rVV10": [6.6, 7.6, 8.3], "optB88-vdW": [6.9, 7.8, 8.5], "RPBE": [6.5, 7.5, 8.2], "range": [1.3, 1.0, 0.9], "range_without_RPBE": [1.3, 1.0, 0.9]}}, "from_the_gas": {"about": "Of an ideal gas that is trapped at every collision, and then either leaves or takes this step, on 15 sites a nm². It assumes a free way to where the path begins, which may be a ready hole in the layer, so the real chance may be orders of magnitude lower.", "collisions_per_site_and_s_at_10_Pa": [5600.0, 5100.0, 4700.0], "log10_chance_per_collision_if_the_way_in_is_free": {"rev-vdW-DF2": [-0.1, -0.2, -0.4], "r²SCAN+rVV10": [0.0, 0.0, 0.0], "optB88-vdW": [0.0, 0.0, 0.0], "RPBE": [-10.6, -9.1, -8.0], "range": [10.6, 9.1, 8.0], "range_without_RPBE": [0.1, 0.2, 0.4]}}}, "in_rev-vdW-DF2": {"apart": {"MoF6*": "F to 1 Si", "MoF5*": "Mo to 1 Mo and 3 Si; F to 1 Si (×3)"}, "along_the_path": {"before": {"eV_against_the_top_on_the_structures_mesh": -0.39, "parting_Mo1–F6_Å": 2.17, "bonded": "F to 1 Si (×2)"}, "top": {"eV_against_the_top_on_the_structures_mesh": 0.0, "parting_Mo1–F6_Å": 3.2, "bonded": "F to 1 Si (×2)"}, "after": {"eV_against_the_top_on_the_structures_mesh": -0.03, "parting_Mo1–F6_Å": 3.7, "bonded": "F to 1 Si (×2)"}}, "at_the_top": {"bonds_to_the_slab_Å": {"F3–Si(s)": [1.76], "F6–Si(s)": [1.69]}, "own_bonds_Å": {"Mo1–F2": 1.89, "Mo1–F3": 2.2, "Mo1–F4": 1.87, "Mo1–F5": 1.86, "Mo1–F7": 1.86}, "bader_charge_e": -1.73, "bader_charges_e": {"Mo1": 2.41, "F2": -0.6, "F3": -0.85, "F4": -0.62, "F5": -0.59, "F6": -0.88, "F7": -0.58}, "work_function_eV": {"the_layer_alone": 4.03, "with_it": 5.17}, "moment_of_the_cell_μB": 1.87, "wavenumbers_cm-1": "14 25 49 61 92 105 125 140 146 161 173 180 201 205 257 396 508 600 630 665 677", "to_the_nearest_spectators_Å": ["F4–H(l) 2.28", "F3–H(l) 2.34", "F6–H(l) 2.44"], "structure_Å": "Mo1 0.00 0.00 3.29; F2 -0.46 0.97 4.84; F3 0.53 -1.01 1.40; F4 0.12 1.51 2.18; F5 -1.39 -1.22 3.47; F6 -2.25 -0.28 1.03; F7 1.63 -0.60 3.95; Si(s) 0.57 -0.72 -0.33; Si(s) -2.06 0.02 -0.62; H(l) -1.56 3.01 1.89; H(l) 2.85 -1.21 1.59; H(l) -1.91 -2.67 1.34"}}, "notes": ["On the clean face, the saddle's mode hardly changes the reacting Mo–F distance, so it's mainly another motion, such as a turn, a slide or an approach to the slab.", "In RPBE the reactant lies above the free molecule at this structure, so barriers and rates from that state mean little there."], "doubts": ["The barrier to getting through the layer from the gas has no estimate here, and may be what limits this step.", "Some of these results are doubtful; see the notes after them."], "notes_on_the_results": {"doubts": ["MoF6*, with the layer, moves an atom of the slab by about 1.32 Å, so it doesn't simply lie on the face as that was cut.", "In MoF6* on the clean face one Mo–F bond is 2.40 Å, against another's 1.86, so that ligand has nearly left.", "MoF5*, with the layer, moves an atom of the slab by about 1.23 Å, so it doesn't simply lie on the face as that was cut.", "On a rigid slab the saddle has no imaginary mode, so its lowest one is left out of the rates.", "The top, with the layer, moves an atom of the slab by about 0.88 Å, so it doesn't simply lie on the face as that was cut."]}, "run_times": ["a search for a fragment's layers with the learned potential PET-MAD (156 atoms): 6,639 s on 16 vCPUs (AMD EPYC).", "anneals by molecular dynamics, and relaxations with a learned potential, and not DFT (116 atoms): 93 s on one shared H100.", "relaxations with a learned potential, and not DFT (116 atoms): 1 s on one shared H100.", "rev-vdW-DF2 relaxation of a slab in our DFT code, 5 runs (116 atoms): 142 to 281 s each on 16 vCPUs (AMD EPYC).", "rev-vdW-DF2 single point on a slab in our DFT code, with a search for lower electronic states, 3 runs (116 atoms): 44 to 306 s each on 16 vCPUs (AMD EPYC, Intel Xeon).", "a search for a fragment's poses with the learned potential PET-MAD (91 atoms): 348 s on 16 vCPUs (AMD EPYC).", "a search for a step's saddles with the learned potential PET-MAD, 2 runs (91 to 123 atoms): 1,068 to 2,702 s each on 16 vCPUs (AMD EPYC, Intel Xeon).", "a search for a fragment's poses among spectators with the learned potential PET-MAD (123 atoms): 1,056 s on 16 vCPUs (AMD EPYC).", "rev-vdW-DF2 search for a saddle and its ends in our DFT code, with the learned potential PET-MAD choosing the steps (123 atoms): 3,757 s on 16 vCPUs (AMD EPYC).", "r²SCAN+rVV10 single point on a slab in our DFT code, with a search for lower electronic states (116 atoms): 129 s on 16 vCPUs (AMD EPYC).", "optB88-vdW single point on a slab in our DFT code, with a search for lower electronic states (116 atoms): 40 s on 16 vCPUs (AMD EPYC).", "RPBE single point on a slab in our DFT code, with a search for lower electronic states (116 atoms): 132 s on 16 vCPUs (Intel Xeon).", "rev-vdW-DF2 single point on a slab in our DFT code, with a search for lower electronic states (123 atoms): 259 s on 32 vCPUs (Intel Xeon).", "r²SCAN+rVV10 single point on a slab in our DFT code, with a search for lower electronic states (123 atoms): 378 s on 32 vCPUs (AMD EPYC).", "optB88-vdW single point on a slab in our DFT code, with a search for lower electronic states (123 atoms): 185 s on 32 vCPUs (Intel Xeon).", "RPBE single point on a slab in our DFT code, with a search for lower electronic states (123 atoms): 249 s on 32 vCPUs (Intel Xeon).", "rev-vdW-DF2 force constants of an adsorbate by finite differences in our DFT code, 2 runs (123 atoms): 301 to 458 s each on 16 vCPUs (AMD EPYC)."]}